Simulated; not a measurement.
{"formula": "Sc2Co3Cu4", "space_group": "Fmmm", "property": "relaxed structure and formation energy", "method": {"name": "r²SCAN", "program": "dft", "known_error": "On magnetic metals in our tests, it missed measured formation enthalpies by 0.08 eV per atom and volumes by 2% on average. Its competing phases and elements may have used any of our builds. Put on one zero, their energies agreed within 0.13 meV per atom in nine of ten, but about one magnetic run in fifty ended in another state."}, "notes": ["A learned potential took the relaxation's first steps, and DFT finished it. No distortion of lower symmetry was looked for, except any that an order of spins or orbitals brings, so the crystal may be unstable against one.", "The hull is built from a list of measured and predicted phases of these elements, in the same method. Most of those were relaxed by a learned potential and then loosely by DFT, which in a few left the potential's cell as it was.", "In our tests the cohesive energies of 22 transition metals missed by 0.4 eV per atom on average, and a compound carries its elements' errors in proportion.", "The states at the Fermi level are averaged over about 0.1 eV.", "A label such as Co1 counts that element's sites, in the structure's order.", "The formation energy is relative to hcp Sc (ferromagnetic in r²SCAN, unlike the real metal; the moments lower that metal by about 40 meV per Sc atom), ferromagnetic fcc Co (lower in r²SCAN than its usual form) and fcc Cu.", "Our list of phases has no other structure of this formula, so none was compared.", "r²SCAN puts the magnetic metals Cr, Fe and Co too low in energy beside many of their compounds, so one that has been made can seem unstable, most of all where that element is among its competing phases. In our tests, the formation energies of CoSb, Co₂P, Zr₂Co, HfCo₂, FeGe, FeSi and Cr₃Si lay about 0.1 to 0.2 eV per atom above measured ones, but those of Pt's alloys with Cr or Fe (CrPt₃, FePt, FePt₃ and Fe₃Pt) lay about as far below.", "r²SCAN can give a metal moments that are too large, or that the real one lacks, and can choose the wrong order."], "structure": {"cell": {"a": 4.654, "b": 8.248, "c": 12.451}, "sites": [["Sc", "8i", 0, 0, 0.374], ["Co", "4a", 0, 0, 0], ["Co", "8e", 0.25, 0.25, 0], ["Cu", "16m", 0, 0.1638, 0.1732]], "relaxed_in": "r²SCAN", "before_relaxation": {"source": "a guess, made by putting other elements into another crystal's structure, and relaxing or resizing it with learned potentials", "space_group": "Fmmm", "cell": {"a": 4.66, "b": 8.29, "c": 12.467}, "sites": [["Sc", "8i", 0, 0, 0.3711], ["Co", "4a", 0, 0, 0], ["Co", "8e", 0.25, 0.25, 0], ["Cu", "16m", 0, 0.1657, 0.1718]]}}, "values": {"formation_energy_eV_per_atom": -0.224, "energy_above_hull_meV_per_atom": 0, "cohesive_energy_eV_per_atom": 4.43, "band_gap_eV": 0.0, "states_at_fermi_level_per_eV_per_atom": 0.47, "unenhanced_sommerfeld_coefficient_mJ_per_K2_per_mol_of_atoms": 1.1, "density_g_per_cm3": 7.24, "volume_Å3_per_atom": 13.28, "magnetic_order": "antiferromagnetic", "kind_of_order_is_decided_in_this_method": true, "net_moment_μB_per_formula_unit": 0.0, "dimensions_of_bonding": 3, "is_polar": false, "nearest_neighbours_Å": {"Co–Co": 2.33, "Cu–Cu": 2.38, "Sc–Cu": 2.75}, "neighbours": {"Sc": "8 Cu (4 at 2.75, 2 at 2.83 and 2 at 2.84 Å), 6 Co (2 at 2.81 and 4 at 2.84 Å) and 1 Sc at 3.14 Å", "Co1": "4 Co at 2.37 Å, 4 Cu at 2.55 Å and 4 Sc at 2.81 Å [icosahedron]", "Co2": "4 Co (2 at 2.33 and 2 at 2.37 Å), 4 Cu at 2.55 Å and 4 Sc at 2.84 Å [icosahedron]", "Cu": "6 Cu (1 at 2.38 and 5 at 2.70 to 3.01 Å), 3 Co at 2.55 Å and 4 Sc (2 at 2.75, 1 at 2.83 and 1 at 2.84 Å)"}, "lowest_mixture_of_other_formulas": [{"formula": "Sc2Cu7", "space_group": "C2/m", "share_of_atoms": 0.571, "formation_energy_eV_per_atom": -0.219, "structure_is_from": "our own calculations"}, {"formula": "ScCo2", "space_group": "Fd-3m", "share_of_atoms": 0.286, "formation_energy_eV_per_atom": -0.275, "structure_is_from": "the Materials Project"}, {"formula": "Co", "share_of_atoms": 0.143}], "energy_above_that_mixture_meV_per_atom": -20}, "notes_on_the_results": {"notes": ["The relaxed crystal is itself among the listed phases, one built by analogy with a form of Sc₂Ni₃Cu₄."]}, "run_times": {"relaxation_and_ground_state": ["The learned potential PET-OMat, first guess at the structure, which DFT may not use (9 atoms): 10 s on 4 vCPUs (AMD EPYC).", "r²SCAN single point, 5 runs (9 atoms): from 11 s (81 k-points, spin-polarised) to 36 s (320 k-points, spin-polarised, light settings) on 4 vCPUs (AMD EPYC), summing to 96 s.", "r²SCAN single point, 12 runs (spin-polarised): from 12 s (9 atoms, 320 k-points, light settings) to 73 s (18 atoms, 192 k-points, light settings) on 16 vCPUs (AMD EPYC), summing to 5.0 min.", "r²SCAN relaxation, 3 runs (spin-polarised): from 16 s (9 atoms, 324 k-points, 5 steps) to 58 s (18 atoms, 384 k-points, 5 steps) on 16 vCPUs (AMD EPYC), summing to 97 s.", "r²SCAN single point with band energies (18 atoms, 384 k-points, bands at 170 k-points, spin-polarised): 49 s on 16 vCPUs (AMD EPYC).", "Together these used 2.1 vCPU-hours."]}}